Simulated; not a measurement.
{"formula": "FeCoNiPt", "space_group": "Pmmm", "property": "plasma frequency and Fermi velocity", "method": {"name": "r²SCAN", "program": "The DFT code and BoltzTraP2 26.3.1", "known_error": "In our tests on 28 metals, its plasma frequencies missed the measured ones by 13% in the median and were mostly too high, most of all in the magnets Fe and FeSn, at 1.7 and 2.6 times the measured."}, "notes": ["BoltzTraP2 interpolated the bands from 1629 irreducible k-points. The sums over the Fermi surface are at 300 K, without spin–orbit coupling. The plasma frequency is Drude's, unscreened. All electrons are taken to have one mean free path λ, which isn't calculated. Correlations that make electrons heavier are left out.", "These are the figures of the magnetic order that is given, and can change much with that order.", "The remaining notes are on the crystal's structure and ground state.", "r²SCAN puts the magnetic metals Cr, Fe and Co too low in energy beside many of their compounds, so one that has been made can seem unstable, most of all where that element is among its competing phases.", "r²SCAN can give a metal moments that are too large, or that the real one lacks, and can choose the wrong order."], "structure": {"cell": {"a": 3.609, "b": 3.665, "c": 3.723}, "sites": [["Fe", "1a", 0, 0, 0], ["Co", "1f", 0.5, 0.5, 0], ["Ni", "1d", 0.5, 0, 0.5], ["Pt", "1g", 0, 0.5, 0.5]], "relaxed_in": "r²SCAN", "starting_structure": "a calculated one from the Alexandria database"}, "values": {"plasma_frequency_eV": 6.25, "rms_fermi_velocity_1e5_m_per_s": 6.15, "resistivity_times_mean_free_path_1e-16_ohm_m2": 9.73, "lowest_plasma_frequency_eV": 6.06, "highest_plasma_frequency_eV": 6.48, "resistivity_times_mean_free_path_along_best_axis_1e-16_ohm_m2": 8.28, "resistivity_times_mean_free_path_along_worst_axis_1e-16_ohm_m2": 10.9, "spin_polarisation_of_current_percent": 56}, "ground_state": {"method": "r²SCAN", "program": "dft", "energy_above_hull_meV_per_atom": 5, "magnetic_order": "ferromagnetic"}, "notes_on_the_results": {"notes": ["The plasma frequency is 6.48 eV along c, 6.20 along a and 6.06 along b, with a root mean square of 6.25.", "The resistivity times λ is 8.28 × 10⁻¹⁶ Ω m² along c, 10.5 along a and 10.9 along b, with a harmonic mean of 9.73.", "The mean plasma frequency is 5.53 eV for the majority spin and 2.92 eV for the minority spin, which add in squares. In these sums the two spins have 0.15 and 0.34 states per eV and atom, with root-mean-square velocities of 9.82 and 3.44 × 10⁵ m/s. With one relaxation time, the current's spin polarisation is 56%, in favour of the majority spin."]}, "run_times": {"this_property": ["r²SCAN single point with band energies, 7 runs (4 atoms, 4,056 k-points, spin-polarised): from 14 s (bands at 320 k-points) to 23 s (bands at 543 k-points) on 16 vCPUs (AMD EPYC), summing to 2.2 min.", "BoltzTraP2, band interpolation and Boltzmann transport, 3 runs (4 atoms): from 21 s (11 bands, 637 irreducible k-points) to 36 s (11 bands, 1,629 irreducible k-points) on 4 vCPUs (AMD EPYC), summing to 79 s.", "Together these used 40 vCPU-minutes."]}}